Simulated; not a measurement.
{"formula": "Y2GeS5", "space_group": "P2_1/c", "property": "refractive index and optical absorption", "method": {"name": "r²SCAN by independent particles, moved to HSE06's gap, without excitons, local fields, phonons or spin–orbit coupling", "program": "dft", "known_error": "In our tests on 54 crystals with direct gaps over 1.2 eV, it missed the refractive index measured below the gap by 3% on average, while Abbe numbers were about a quarter too high, and absorption near the edge was often only half the measured."}, "notes": ["The onsets share the error of HSE06's gap. In our tests on 150 semiconductors to which it gave 1 to 4 eV, HSE06 missed the measured gap by 0.3 eV on average, and was up to about 1 eV too narrow in ionic ones.", "Coordinates of k are in the reciprocal axes of the conventional cell.", "The remaining notes are on the crystal's structure and ground state.", "The gap in r²SCAN is typically 20 to 30% too narrow, by our tests."], "structure": {"cell": {"a": 7.361, "b": 12.427, "c": 7.683, "beta": 101.62}, "sites": [["Y", "4e", 0.1547, 0.171, 0.1404], ["Y", "4e", 0.2373, 0.5906, 0.039], ["Ge", "4e", 0.345, 0.6154, 0.5883], ["S", "4e", 0.1345, 0.1192, 0.5055], ["S", "4e", 0.1354, 0.7106, 0.6985], ["S", "4e", 0.162, 0.528, 0.3717], ["S", "4e", 0.4161, 0.0137, 0.2845], ["S", "4e", 0.4465, 0.2337, 0.9525]], "relaxed_in": "r²SCAN", "starting_structure": "a guess, made by putting other elements into another crystal's structure, and relaxing or resizing it with learned potentials"}, "values": {"refractive_index_at_long_wavelengths": 2.59, "electronic_permittivity": 6.73, "refractive_index_at_589_nm": 2.76, "refractive_index_at_589_nm_by_polarisation": {"at 24° from c": 2.67, "at 12° from a": 2.79, "along b": 2.82}, "birefringence_at_long_wavelengths": 0.123, "birefringence_at_589_nm": 0.154, "abbe_number": 12, "onset_of_direct_absorption_at_1_per_μm_eV": 3.12, "onset_above_band_gap_eV": 0.26, "onset_of_direct_absorption_at_10_per_μm_eV": 3.33, "direct_absorption_at_589_nm_per_μm": 0, "efficiency_of_an_ideal_solar_cell_0.5_μm_thick_by_direct_absorption_percent": 3.1}, "ground_state": {"method": "r²SCAN", "program": "dft", "energy_above_hull_meV_per_atom": 45, "magnetic_order": "none"}, "notes_on_the_results": {"notes": ["Every transition is moved up by 0.59 eV, which makes the least direct gap 3.01 eV, as in HSE06. The band gap in HSE06 is 2.87 eV, and without phonons nothing is absorbed between the two.", "The transition across r²SCAN's least direct gap, at the zone-boundary point k = (0.5, 0, 0), is forbidden or nearly so: its Kane energy 2|p|²/m is under 0.01 eV. The first transition at that point whose mean Kane energy is 1 eV or more lies 0.51 eV higher.", "Some polarisation reaches 1 per μm at 3.11 eV, and at 3.20 eV all of them do, a spread of 0.09 eV. The first polarisation lies at 27° from a and the last nearly perpendicular to the ab plane, 57° apart.", "Up to 10 eV, the mean ε₂, smoothed by 0.1 eV, has a peak of 11 at 5.6 eV.", "Sunlight (AM1.5G) offers 2.6 mA/cm² above the band gap of 2.87 eV, of which a film 500 nm thick on a mirror, with no reflection at its front, absorbs 1.3 by direct transitions. With only the radiative loss of a perfect absorber with that gap, a film's efficiency would be 3.1%."]}, "run_times": {"this_property": ["HSE06 single point with band energies (32 atoms, 12 k-points, bands at 8 k-points): 39 s on 32 vCPUs (AMD EPYC).", "r²SCAN single point with independent-particle optics (32 atoms, 36 k-points, 18-point k-mesh for the optics, 302 bands, k·p interpolation between the k-points): 66 s on 16 vCPUs (AMD EPYC).", "r²SCAN single point with independent-particle optics (32 atoms, 36 k-points, 1 k-point for the optics, 92 empty bands): 23 s on 16 vCPUs (AMD EPYC).", "Together these used 45 vCPU-minutes."]}}